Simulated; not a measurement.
{"formula": "LiOH", "space_group": "P4/nmm", "property": "relaxed structure and ground state", "method": {"name": "vdW-DF3-opt2", "program": "VASP 6.6.1", "in_general": "The crystal is relaxed with density functional theory in VASP, a plane-wave PAW code, using vdW-DF3-opt2, a nonlocal van der Waals functional, with spin. DFT starts from a learned potential's guess (PET-MAD or PET-OMat) where that lies near the starting structure, and from the starting structure too where the guess goes far. A few collinear magnetic orders are tried wherever a moment survives, and the relaxation keeps the starting symmetry unless such an order lowers it. All this is at 0 K, for perfectly ordered crystals, without zero-point energy, spin–orbit coupling or a Hubbard U. VASP gives the energies, forces and stresses, and our own optimiser moves the atoms and the cell, with the stress corrected for the finite cutoff."}, "values": {"volume_Å3_per_atom": 8.82, "density_g_per_cm3": 1.5, "formation_energy_eV_per_atom": -1.644, "band_gap_eV": 4.13, "least_direct_gap_eV": 4.13, "magnetic_order": "none"}, "structure": {"origin_choice": 2, "cell": {"a": 3.518, "c": 4.273}, "sites": [["Li", "2a", 0.75, 0.25, 0], ["O", "2c", 0.25, 0.25, 0.1995], ["H", "2c", 0.25, 0.25, 0.4266]], "relaxed_in": "vdW-DF3-opt2", "starting_structure": "a measured one from the Crystallography Open Database", "before_relaxation": {"space_group": "P4/nmm", "origin_choice": 2, "cell": {"a": 3.546, "c": 4.334}, "sites": [["Li", "2a", 0.75, 0.25, 0], ["O", "2c", 0.25, 0.25, 0.1941], ["H", "2c", 0.25, 0.25, 0.4072]]}}, "measured": ["Measured at an unlisted temperature: a = 3.546 Å and c = 4.334 Å (Wyckoff, Crystal Structures, volume 1, 1963; COD 9008958). The relaxed volume is 3.0% smaller. In the measured cell, the relaxed fractional coordinates put every atom within 0.09 Å of its measured place."], "notes_on_the_results": {"notes": ["Relaxed LiOH: space group P4/nmm, 6 atoms in the primitive cell, 8.82 Å³ per atom, 1.50 g/cm³", "Neighbours: Li has 4 O at 1.95 Å [LiO₄, with angles of 101 and 128°]. O has 1 H at 0.97 Å and 4 Li at 1.95 Å. H has 1 O at 0.97 Å, and faces 4 O at 2.96 Å (O–H···O 123°, beyond van der Waals contact). The shortest Li–Li distance is 2.49 Å.", "The strongest bonds, judged by their lengths, form layers, and the shortest contact between those is H–H at 2.57 Å. Between atoms other than H it is O–O at 3.58 Å.", "Formation energy: −1.644 eV per atom, from bcc Li (space group Im-3m), O₂ molecules and H₂ molecules.", "Magnetism: no moments survive from a start with parallel spins.", "Band gap (vdW-DF3-opt2): 4.13 eV, direct, at Γ."]}, "run_times": {"this_calculation": ["VASP, vdW-DF3-opt2 single point (6 atoms, 5×5×5 k-mesh, spin-polarised, light settings): 25 s on 16 vCPUs (AMD EPYC).", "The learned potential PET-OMat, finite-difference Hessian to precondition DFT's relaxation, 2 runs (6 atoms): 11 to 12 s each on 4 vCPUs (AMD EPYC).", "VASP, vdW-DF3-opt2 relaxation, 2 runs (6 atoms): 48 s (5×5×5 k-mesh, 4 steps) and 60 s (360 k-points, 3 steps) on 16 vCPUs.", "VASP, vdW-DF3-opt2 single point with band energies (6 atoms, 192 k-points, bands at 126 k-points): 24 s on 16 vCPUs (AMD EPYC).", "Together these used 43 vCPU-minutes."]}}